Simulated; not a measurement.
{"material": "amorphous Ta₃₈Al₃₆Ti₂₆ oxide", "nominal_atomic_percent": {"Al": 11.96, "O": 66.78, "Ta": 12.62, "Ti": 8.64}, "how_its_cells_were_made": "The learned potential PET-MAD-S 1.6 cooled 6 melts of about 98 atoms (starting temperature 3800 to 4400 K) at 83 to 96 K/ps, with its pressure corrected to DFT's, to 45% of their starting temperature, and then to 300 K in a few ps. VASP, in r²SCAN+rVV10 without spin, then relaxed each glass's atoms and volume at 0 K. Springs kept the hot anions from pairing. So fast a quench leaves more disorder than a real glass has, and the composition may really crystallise or unmix.", "cell": "Number 2 of 6. One cell's values scatter about the glass's.", "atoms_in_the_cell": {"Al": 11, "O": 65, "Ta": 13, "Ti": 8}, "structure": {"method": "A learned potential's quench, last relaxed in r²SCAN+rVV10 by our DFT code.", "cubic_cell_side_angstrom": 10.689, "positions_angstrom": {"Al": [[3.76, 7.03, 8.91], [1.91, 8.14, 3.1], [1.22, 2.15, 2.42], [7.6, 3.44, 5.75], [1.49, 3.66, 0.03], [4.37, 9.21, 4.54], [8.02, 5.17, 10.29], [1.01, 0.61, 6.94], [5.86, 8.92, 9.3], [4.85, 3.65, 5.64], [9.33, 2.59, 0.72]], "O": [[8.85, 8.06, 4.06], [7.6, 1.07, 8.08], [4.4, 2.92, 4.02], [0.46, 8.92, 3.66], [5.21, 2.27, 8.35], [2.83, 1.36, 2.8], [5.1, 10.32, 1.72], [2.42, 9.41, 7.9], [9.73, 7.55, 7.97], [6.23, 4.58, 6.61], [4.0, 5.22, 5.34], [3.57, 7.95, 5.45], [0.68, 7.4, 5.94], [3.37, 2.62, 6.2], [0.02, 9.93, 7.37], [4.63, 7.51, 1.64], [7.53, 9.1, 8.54], [6.52, 10.03, 6.35], [1.06, 7.8, 9.59], [7.05, 4.29, 4.23], [6.22, 2.27, 5.9], [1.26, 5.38, 0.29], [0.65, 3.77, 8.93], [0.35, 2.31, 6.85], [8.93, 3.68, 10.04], [2.48, 6.85, 7.68], [8.85, 10.38, 5.09], [6.29, 2.1, 2.28], [7.41, 7.28, 6.17], [9.01, 2.62, 4.89], [0.38, 2.54, 0.85], [8.85, 3.77, 7.07], [8.05, 10.19, 2.44], [2.23, 1.27, 8.1], [2.49, 3.48, 1.59], [7.81, 6.02, 8.66], [4.12, 5.79, 10.15], [6.57, 7.5, 10.41], [5.99, 8.73, 4.08], [5.09, 4.56, 1.94], [8.28, 1.2, 0.45], [9.87, 5.27, 4.82], [5.0, 10.37, 8.39], [3.26, 9.22, 3.14], [3.78, 4.46, 7.91], [1.44, 4.61, 6.38], [2.84, 10.56, 0.07], [9.87, 1.28, 9.16], [9.4, 9.22, 10.23], [2.8, 3.19, 9.66], [4.11, 8.54, 9.95], [6.65, 10.31, 10.44], [1.89, 8.13, 1.34], [1.78, 6.59, 3.94], [6.3, 4.57, 10.0], [1.66, 0.55, 5.33], [9.36, 6.46, 10.57], [4.74, 2.39, 0.32], [7.34, 5.5, 1.32], [4.36, 0.15, 5.14], [0.98, 3.09, 3.92], [10.5, 6.74, 2.34], [5.3, 7.34, 8.06], [8.72, 3.37, 2.13], [10.64, 0.87, 2.81]], "Ta": [[9.66, 10.16, 3.46], [5.55, 6.19, 0.74], [2.65, 6.36, 5.74], [4.19, 2.83, 2.12], [4.74, 3.58, 9.5], [0.45, 6.94, 0.48], [7.4, 8.9, 5.23], [0.8, 8.23, 7.71], [10.55, 3.51, 5.3], [10.36, 6.95, 4.21], [8.41, 0.03, 9.55], [2.25, 3.33, 7.7], [3.69, 9.23, 1.15]], "Ti": [[3.14, 1.36, 4.72], [9.75, 2.97, 8.43], [6.76, 0.45, 1.5], [8.58, 7.76, 9.3], [6.07, 0.95, 7.2], [7.09, 3.92, 2.53], [3.25, 10.56, 8.93], [6.58, 6.19, 7.34]]}}, "density": {"method": "The volume that VASP's r²SCAN+rVV10 gave after the learned potential's quench.", "known_error": "It was 4% from the measured density (root mean square) in 45 oxide glasses and dense films.", "g_per_cm3": 5.54}, "thermal_conductivity": {"method": "Calculated by the harmonic theory of Allen and Feldman, in r²SCAN+rVV10 without spin, by our plane-wave PAW DFT code. That relaxed the cell's atoms again at its volume, to 0.003 eV/Å, and found its force constants by perturbation theory, at 500 eV and Γ. They were interpolated to 4×4×4 wavevectors, with the long-ranged forces of the Born charges. A mode's diffusivity sums its couplings to the others by the heat flux, and we gave that sum's delta function a Gaussian's standard deviation of 1.3 meV, which is four spacings of the lower half of the modes. The modes have Bose–Einstein statistics, and the structure is frozen at every temperature. Anharmonicity, the long free paths of sound waves, any electrons' heat and a film's interfaces are left out.", "known_error": "It usually reads low, and it failed its check on films. For about 55 bulk oxide glasses at room temperature, it gave a median 0.8 of the measured value, and 0.65 to 1.1 for eight in ten. About a quarter of those were measured as diffusivities, which we multiplied by our own heat capacities. For 19 oxide and nitride films the median was 0.8 too, but that range was 0.5 to 1.6, and it predicted the changes between one laboratory's films no better than assuming none. In–Zn and In–Ga–Zn oxides read 0.45 to 0.75, and no oxide of Hf or Zr could be checked. Other temperatures are nearly unchecked, and the cold values can be much lower still, as Si₃N₄'s was at 100 K.", "at_300_k_w_per_m_k": 0.814, "along_x_y_and_z_at_300_k_w_per_m_k": [0.782, 0.819, 0.841], "by_temperature_w_per_m_k": {"100 K": 0.376, "150 K": 0.537, "200 K": 0.657, "250 K": 0.747, "300 K": 0.814, "400 K": 0.903, "500 K": 0.956, "600 K": 0.989}}, "dielectric_response": {"method": "Perturbation theory in r²SCAN+rVV10 by our DFT code, on a shifted 2×2×2 mesh, with the ions' part from the harmonic modes at Γ. One soft mode can dominate that part in a cell.", "known_error": "These weren't themselves checked against measurements. In 356 oxide cells both constants were a median 2% above those of a method in VASP, whose static constant erred by about 25% against measured oxides. That one was 1.6 to 1.8 times too high for five of nine films with much La or Zr, and only 0.4 to 0.6 of the four highest measured constants, those of Nb₂O₅, SrTa₂O₆, LaLuO₃ and a bismuth borate.", "electronic_dielectric_constant": 3.96, "static_dielectric_constant": 15.5, "mean_born_charges_e": {"Al": 3.27, "O": -2.27, "Ta": 5.78, "Ti": 4.57}}, "run_times": ["r²SCAN+rVV10 relaxation, perturbation theory with a field and Allen–Feldman sums in our DFT code (97 atoms): 949 s on 16 vCPUs (Intel Xeon)."]}